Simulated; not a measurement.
{"formula": "Rb2KCd2Cl7", "space_group": "I4/mmm", "property": "relaxed structure and formation energy", "method": {"name": "r²SCAN+rVV10", "program": "dft"}, "notes": ["A learned potential took the relaxation's first steps, and DFT finished it. No distortion of lower symmetry was looked for, except any that an order of spins or orbitals brings, so the crystal may be unstable against one.", "The hull is built from a list of measured and predicted phases of these elements, in the same method. Most of those were relaxed by a learned potential and then loosely by DFT, which in a few left the potential's cell as it was.", "A label such as Cl1 counts that element's sites, in the structure's order.", "The formation energy is relative to bcc Rb, bcc K, hcp Cd and Cl₂ molecules.", "Our list of phases has no other structure of this formula, so none was compared.", "The gap of a halide in r²SCAN+rVV10 is typically 25 to 35% too narrow, by our tests."], "values": {"formation_energy_eV_per_atom": -1.875, "energy_above_hull_meV_per_atom": 34, "cohesive_energy_eV_per_atom": 3.08, "band_gap_eV": 3.22, "gap_is_direct": false, "least_direct_gap_eV": 3.79, "density_g_per_cm3": 3.24, "volume_Å3_per_atom": 29.13, "magnetic_order": "none", "dimensions_of_bonding": 3, "is_polar": false, "nearest_neighbours_Å": {"Cd–Cl": 2.56, "Rb–Cl": 3.22, "K–Cl": 3.56}, "neighbours": {"Rb": "9 Cl (1 at 3.22, 4 at 3.42 and 4 at 3.69 Å)", "K": "12 Cl (8 at 3.56 and 4 at 3.65 Å) [KCl₁₂ cuboctahedron]", "Cd": "6 Cl (1 at 2.56, 4 at 2.59 and 1 at 2.62 Å) [CdCl₆ octahedron, angles 86 to 94°]", "Cl1": "2 Cd at 2.62 Å (180° apart) and 4 K at 3.65 Å", "Cl2": "1 Cd at 2.56 Å and 5 Rb (1 at 3.22 and 4 at 3.69 Å)", "Cl3": "2 Cd at 2.59 Å (173° apart), 2 Rb at 3.42 Å and 2 K at 3.56 Å"}, "lowest_mixture_of_other_formulas": [{"formula": "RbCdCl3", "space_group": "Pnma", "share_of_atoms": 0.417, "formation_energy_eV_per_atom": -1.829, "structure_is_from": "the Materials Project"}, {"formula": "Rb3KCdCl6", "space_group": "R-3c", "share_of_atoms": 0.306, "formation_energy_eV_per_atom": -2.099, "structure_is_from": "the Materials Project"}, {"formula": "KCdCl3", "space_group": "Pnma", "share_of_atoms": 0.278, "formation_energy_eV_per_atom": -1.818, "structure_is_from": "the Materials Project"}], "energy_above_that_mixture_meV_per_atom": 34}, "structure": {"cell": {"a": 5.167, "c": 26.185}, "sites": [["Rb", "4e", 0, 0, 0.1794], ["K", "2a", 0, 0, 0], ["Cd", "4e", 0, 0, 0.3999], ["Cl", "2b", 0, 0, 0.5], ["Cl", "4e", 0, 0, 0.3023], ["Cl", "8g", 0, 0.5, 0.0936]], "relaxed_in": "r²SCAN+rVV10", "before_relaxation": {"source": "a calculated one from the Alexandria database", "space_group": "I4/mmm", "cell": {"a": 5.287, "c": 26.621}, "sites": [["Rb", "4e", 0, 0, 0.1798], ["K", "2a", 0, 0, 0], ["Cd", "4e", 0, 0, 0.4005], ["Cl", "2b", 0, 0, 0.5], ["Cl", "4e", 0, 0, 0.3035], ["Cl", "8g", 0, 0.5, 0.0944]]}}, "notes_on_the_results": {"notes": ["Through its 6 Cl, Cd shares corners with 5 Cd (Cd–Cl–Cd 173 to 180°). That count leaves out Rb and K.", "No moments survive from a start with parallel spins.", "The band gap is indirect, from the zone-boundary point k = (0.5, 0, 0.5) to Γ. The least direct gap lies at Γ. Here k is in the reciprocal axes of the conventional cell."], "on_the_method": {"known_error": "On compounds with a large volume per atom in our tests, it missed measured formation enthalpies by 0.06 eV per atom and volumes by 1.7% on average. Its competing phases and elements may have used any of our builds. Put on one zero, their energies agreed within 0.13 meV per atom in nine of ten, but about one magnetic run in fifty ended in another state."}}, "run_times": {"relaxation_and_ground_state": ["The learned potential PET-MAD, first guess at the structure, which DFT may not use (12 atoms): 11 s on 4 vCPUs (AMD EPYC).", "r²SCAN+rVV10 single point (12 atoms, 25 k-points, spin-polarised): 13 s on 4 vCPUs (Intel Xeon).", "r²SCAN+rVV10 relaxation (12 atoms, 25 k-points, 7 steps): 17 s on 4 vCPUs (Intel Xeon).", "r²SCAN+rVV10 relaxation (12 atoms, 100 k-points, 2 steps): 7 s on 16 vCPUs (Intel Xeon).", "r²SCAN+rVV10 single point with band energies, 2 runs (12 atoms, 25 k-points): 11 s (bands at 16 k-points) and 17 s (bands at 32 k-points) on 4 vCPUs (Intel Xeon).", "Together these used 6.5 vCPU-minutes."]}}